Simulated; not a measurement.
{"formula": "Hf7TiO16", "space_group": "P1", "property": "point defect", "of": {"defect": "Dy on Hf's site", "site": ["Hf", "1a", 0.9709, 0.9864, 0.4948]}, "method": {"name": "r²SCAN supercell at one k-point, searched from several starting structures in PBEsol, relaxed in VASP, given its energies by single points in our DFT code, corrected for its size, and set against HSE06's band edges, with the 4f electrons of Dy held in the core, as many as Dy³⁺ has", "program": "VASP 6.6.1 for the supercells' structures, with our DFT code for their energies, our DFT code for the band edges and the permittivity, and pydefect 0.10.1 for the correction", "known_error": "This sort of defect wasn't checked systematically, but donors' levels deeper than 0.1 eV were 0.4 eV from measured ones on average, and anion vacancies' 0.6 eV; any level at which the 4f shell of Dy gains or loses an electron is missing, and so is any charge that needs one, and localised holes were up to 0.8 eV too deep; formation energies were 0.5 eV off for Schottky and Frenkel pairs, nearly all in halides, and a like calculation of neutral oxygen vacancies was 0.8 eV off. All those tests but the oxygen vacancies' had VASP's energies for the supercells, and not our DFT code's. The cells weren't relaxed again in our DFT code, which would usually change the energies only slightly. A capture's relaxation and emission peak are more sensitive to that."}, "notes": ["The 4f electrons of Dy are held in the core, so any band edge, level or trapping that they would bring is left out.", "The remaining notes are on the crystal's structure and ground state.", "In a wide-gap oxide of Ti, V, Nb, Ta, Mo or W, the gap in r²SCAN is typically 0 to 15% below the measured edge of absorption, by our tests."], "caution": "Some of these results are doubtful; see the notes after them.", "values": {"host_band_gap_eV": 4.75, "stable_charges": [1, 0, -1], "transition_levels": [{"charges": "+1/0", "above_valence_band_eV": null, "below_conduction_band_eV": null}, {"charges": "0/-1", "above_valence_band_eV": 0.87, "below_conduction_band_eV": 3.88, "kind": "hole localised at the defect"}], "formation_energy_with_fermi_level_at_valence_band_top_eV": {"+1": null, "0": 1.88, "-1": 2.76}, "formation_energy_with_fermi_level_in_mid_gap_eV": 0.38, "growth_for_these_energies": {"favours_the_defect": "most", "chemical_potentials_from_elements_at_0_K_eV": {"Dy": -8.61, "Hf": -9.21}, "in_equilibrium_with": ["the phases into which the crystal would decompose, in its place", "O₂ gas at 1000 K and 1 bar", "solid HfO₂ from the Materials Project", "solid Dy₂Ti₂O₇ from the Materials Project"]}, "unpaired_electrons_outside_4f_shells": {"+1": null, "0": 1, "-1": 0}, "capture_of_a_carrier": {"charge_before": 0, "captures": "electron", "zero_phonon_line_eV": 3.87, "relaxation_energy_eV": 1.22, "mean_phonon_energy_meV": 55, "huang_rhys_factor": 22.1, "classical_barrier_to_nonradiative_capture_eV": 1.44, "emission_peak_if_radiative_eV": 2.65, "emission_width_at_300_K_eV": 0.69}}, "structure": {"cell": {"a": 7.06, "b": 7.124, "c": 7.235, "alpha": 118.87, "beta": 119.17, "gamma": 90.49}, "sites": [["Hf", "1a", 0, 0, 0], ["Hf", "1a", 0.0075, 0.5163, 0.0634], ["Hf", "1a", 0.0269, 0.5351, 0.5632], ["Hf", "1a", 0.4781, 0.4805, 0.4979], ["Hf", "1a", 0.4913, 0.5043, 0.9958], ["Hf", "1a", 0.5164, 0.0303, 0.5565], ["Hf", "1a", 0.9709, 0.9864, 0.4948], ["Ti", "1a", 0.5167, 0.0335, 0.071], ["O", "1a", 0.0901, 0.3517, 0.2545], ["O", "1a", 0.1578, 0.5201, 0.8902], ["O", "1a", 0.1704, 0.915, 0.8098], ["O", "1a", 0.2937, 0.1664, 0.6597], ["O", "1a", 0.3516, 0.706, 0.3921], ["O", "1a", 0.3646, 0.1249, 0.3001], ["O", "1a", 0.3793, 0.6273, 0.7487], ["O", "1a", 0.4819, 0.3355, 0.1593], ["O", "1a", 0.5891, 0.8594, 0.2433], ["O", "1a", 0.6491, 0.0246, 0.9026], ["O", "1a", 0.6568, 0.4096, 0.7998], ["O", "1a", 0.8001, 0.6686, 0.6678], ["O", "1a", 0.8363, 0.2129, 0.3938], ["O", "1a", 0.8638, 0.6293, 0.3029], ["O", "1a", 0.8755, 0.1294, 0.7555], ["O", "1a", 0.9851, 0.8443, 0.1669]], "relaxed_in": "r²SCAN", "starting_structure": "an ordered model of a disordered alloy, made by putting other elements into a structure from the Materials Project or the Crystallography Open Database and relaxing it with the learned potential PET-OMat"}, "ground_state": {"method": "r²SCAN", "program": "our DFT code", "energy_above_hull_meV_per_atom": 38, "magnetic_order": "none"}, "notes_on_the_results": {"notes": ["Charges from +1 to −1 were calculated, in a supercell of 96 atoms whose images lie 10.1 Å apart. There, at one mean-value k-point, away from Γ, VASP relaxed ten defect structures with PBEsol, and then, with r²SCAN, the best at each charge that the defect held. A relaxation stops, often at its first step in the second functional, once it is predicted to gain under 4 meV more in the first or 8 meV in the second, and that gain is counted. One that runs out of steps may have up to 50 meV left. The size correction (after Kumagai and Oba) uses a static permittivity of 22 to 30 by axis. Of three sites it is on the one that is lowest at a charge of −1, by 0.13 and 0.13 eV in PBEsol. Its other charges were started only there, and on another site its levels may differ. Of the seven sites that Hf has, only three were calculated.", "Aligned by the mean electrostatic potential, HSE06's valence-band top lies 0.70 eV below r²SCAN's, and its conduction-band bottom 0.61 eV above r²SCAN's, whose gap is 3.43 eV with the supercell's settings. These values leave out spin–orbit coupling, which hardly changes the ground state's gap. Unless it is said below, a deep level stays put while those edges move, so its depth changes by that edge's shift.", "The formation energies and levels are from single points in our DFT code with r²SCAN, at the same k-point, on the structures that VASP relaxed: the perfect cell's and the defect's at charges of +1 and −1, and also as the trapped hole distorts it. The elements' energies are our DFT code's too, as the chemical potentials are. The structures, the spins, the orbitals that decide which states count and the relaxation that follows a capture are VASP's. So are r²SCAN's own gap and band edges above, and the energy by which the perfect crystal traps a carrier, which therefore compares only roughly with the energies here. Our DFT code holds the 4f electrons of Dy in the core too, with an f projector that was set by agreement with VASP.", "The level (+1/0) isn't settled, since if the localised hole comes out too deep, it comes out too near the valence band. At the level (0/−1) the hole is localised on a pair of O that were 2.62 Å apart. Its energy is taken from the orbital that it empties, in the distorted cell with that orbital filled, since r²SCAN would spread it out, and moves with the valence-band top from r²SCAN to HSE06.", "At a charge of −1, it has 7 O at 2.14 to 2.43 Å, where Hf had 7 O at 2.02 to 2.33 Å. At a charge of +1, it has 7 O at 2.11 to 2.39 Å, where Hf had 7 O at 2.02 to 2.33 Å, and lies 0.3 Å off the site, and one O atom has moved 0.9 Å off its site. At a charge of 0 the defect has the localised hole. It is shared by two O, which close from 2.62 to 2.33 Å and hold 48% and 32% of its orbital.", "These energies put the crystal 38 meV per atom above its competing phases of other formulas, so it is taken as level with them, which narrows the chemical potentials' range or fixes them.", "At a charge of 0 the defect can capture an electron from the conduction-band bottom, which frees 3.87 eV. The atoms then move, by 2.6 amu^½ Å in mass-weighted distance, and give 1.22 eV to phonons, so the emission peaks at 2.65 eV. Of that relaxation, 0.30 eV is the correction for the cell's size, mostly for the ions' polarisation beyond it. The motion and its forces are only those within the cell. By the forces that set off that motion, the phonons' mean energy is 55 meV, and so the Huang–Rhys factor is 22. That makes the band 0.61 eV wide at half its height in the cold, and 0.69 eV at 300 K. The two states' parabolas cross 1.4 eV up, which is the classical barrier to capture without light. Any error in HSE06's gap passes into these energies. Stiff modes rule the phonons' mean energy, so the Huang–Rhys factor is a lower bound. This isn't the light of a transition within Dy's own d or f shells, which wasn't calculated. The electron is taken from its band's edge, though by this method it first traps itself in this crystal, by 0.85 eV, which would lower the zero-phonon line by as much. In our tests in GaN, this method's emission peaks were 0.15 to 0.9 eV too low.", "By this method a hole also traps itself in the perfect crystal, by 0.65 eV, so no more than the rest of its depth binds it to the defect.", "O₂ is taken as no richer than at 1000 K and 1 bar, and all else is at 0 K. With the Fermi level less than 1.99 eV below the conduction-band bottom its energy is below zero, so it would form until it had pushed the Fermi level back.", "The charge 0 is stable by only 0.17 eV, which is within this method's error, so it may not be stable at all. This Dy has no valence electron left to give once the defect's charge is −1, so at +1 the further holes are on the host's atoms, some of which may have formed a new bond. Only the nearest neighbours are listed, so longer bonds may be left out. In such a compound of Ti, HSE06's gap may be too wide as well as too narrow, and the levels' depths err with it. The edges' error also passes into the formation energies of charged states, and of those with a shallow or localised carrier.", "With two or more holes, this defect may have a lower structure than the search found, since two O atoms can then bond, and not every pair was tried. So the values that this is likeliest to change aren't given, and the others are for the structures that were found."]}, "run_times": {"this_property": ["Our DFT code, r²SCAN single point, 4 runs: from 14 s (24 atoms, 48 k-points) to 29 s (96 atoms, 1 k-point, charged cell) on 16 vCPUs, summing to 72 s.", "Our DFT code, r²SCAN single point (96 atoms, 1 k-point): 1.7 min on 4 vCPUs (Intel Xeon).", "Our DFT code, HSE06 single point with band energies (24 atoms, 3×3×3 k-mesh, bands at 2 k-points): 3.2 min on 16 vCPUs (AMD EPYC).", "Our DFT code, r²SCAN single point with band energies (24 atoms, 4×4×4 k-mesh, bands at 4 k-points): 16 s on 16 vCPUs (AMD EPYC).", "Our DFT code, r²SCAN single point with band energies (24 atoms, 4×4×4 k-mesh, bands at 14 k-points): 55 s on 4 vCPUs (Intel Xeon).", "Our DFT code, r²SCAN DFPT Γ-point phonons, permittivity and Born charges with their ground state (24 atoms, 48 k-points, further k-points of its own for the field's response): 3.3 min on 16 vCPUs (AMD EPYC).", "pydefect, finite-size charge corrections, 19 runs: 2 to 5 s each on 4 vCPUs (AMD EPYC), summing to 59 s.", "Its runs, timed or not, include those on the perfect crystal, and any on an element, but not those behind its hull of competing phases."]}}